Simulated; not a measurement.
{"property": "core-level binding energies and their shifts (XPS)", "surface": "hydroxylated monoclinic HfO₂(-111), with 2.3 terminal OH and 2.3 bridging OH per nm²", "species": "SiH(NMe2)3 (tris(dimethylamino)silane), adsorbed whole. 1 of its N is bonded to 1 Hf of the surface. It accepts 1 hydrogen bond.", "structure_from": "r²SCAN+rVV10 in our DFT code relaxed it, after a search with a learned potential. It's the lowest structure found in which the adsorbate stays whole, and its reactions, which may lead lower, weren't searched for. In that functional it lies at -1.37 eV from the clean slab and the free adsorbate.", "series": ["Core levels after adsorption of the dimethylaminosilanes on hydroxylated monoclinic HfO₂(-111), with 2.3 terminal OH and 2.3 bridging OH per nm², changing the number of amino groups", "Core levels after adsorption of SiH(NMe2)3 on hydroxylated crystalline oxides, changing the oxide", "Core levels after adsorption of SiH(NMe2)3 on hydroxylated HfO₂, changing its form and face", "Core levels after adsorption of SiH(NMe2)3 on the metals, nitrides and oxides that meet in selective deposition, changing the surface", "Core levels after adsorption of SiH(NMe2)3 on monoclinic HfO₂(-111), changing how the surface is ended"], "slab": "The slab was cut from the bulk crystal, with 3 trilayers, of which the lowest is held. Water was split on it, at places that were sought with the learned potential PET-MAD and ranked in r²SCAN+rVV10. Its back has the same ending, which is held too. Here its cell has 31 H, 78 O, 36 Hf, Si, 6 C and 3 N in all, on 1.31 nm², which makes 0.76 of the added species per nm². A terminal OH can lean over to bridge two Hf at almost no change of energy, so an adsorbate can move it. On the like face of ZrO₂ every OH is bridging.", "definition": "A binding energy is the energy that takes one electron out of that atom's core shell, with the other electrons relaxed and the nuclei held, as in the main line of an X-ray photoelectron spectrum (XPS). It counts from the clean face's vacuum level, with the substrate's own lines held where they are on the clean face, as spectra are aligned in practice. A measured spectrum counts from the sample's Fermi level, and so lies several eV lower, so it's the distances between the lines here, the substrate's included, that compare with one. A shift is this line less the other, so that a positive one is a higher binding energy. Its initial-state part is the change in the depth of the shell's Kohn–Sham level without a hole, and its final-state part is the rest, which is negative where the hole is better screened. Satellites, multiplets and vibrations are left out.", "method": "Plane-wave PAW DFT in VASP 6.6.1, in r²SCAN, HSE06 and PBEsol, all on that one structure, with a cutoff of 450 eV, real-space projectors, Gaussian smearing of 0.05 eV, the Γ point, and the Coulomb kernel cut off across the vacuum. The PAW files are H, O, Hf_sv_GW, Si_GW, C and N_GW. Each energy is the difference of two self-consistent total energies, with and without the hole (ΔSCF). The hole is spherical and has no spin, and the rest of the core is frozen. The runs have no spin. The electron leaves the slab. Our own classical correction turns the thin slab, with a hole in every cell, into a thick solid with one hole. It treats the hole as a charge in a layered dielectric (after Komsa and Pasquarello, Phys. Rev. Lett. 110, 095505, 2013), whose permittivity is the slab's own answer to a field in r²SCAN. With a hole the bands' fillings are held, with few or no empty bands, so VASP's warnings of too few bands and of their order are expected. The energy is minimised until a step gains under 3 meV, or for at most 16 steps (twice, if those still gain over 30), in PBEsol from the ground state's orbitals, and then in each other functional from the last one's. That aims at the state which grows out of the ground state, though where the hole pulls an empty level down, electrons can drift into it. Charges are Bader's, from critic2, and count the hole's own. They're only a rough guide to a shift, since a hole makes its atom's basin swell, and the border between two atoms of one element moves easily. So a species' gain of Bader electrons overstates what the hole draws from the slab, most of all where its atom is bonded to the surface. A bond here is a distance within about 0.4 Å of the sum of two covalent radii.", "scale": "The calculation gives only differences, so each functional is made to match one measured line of each element, which no shift depends on: Si 2p3/2 at 107.1 eV in SiH4 gas (our estimate from the 107.3 eV that Ozaki et al., 2016 give for Si 2p, which we take for the doublet's centre); N 1s at 405.52 eV in NH3 gas (as given by Jana and Herbert, 2023); C 1s at 290.84 eV in CH4 gas (as given by Wang and Chong, 2025); Hf 4f7/2 at 14.2 eV from the Fermi level in hafnium (as given by the X-Ray Data Booklet), with HSE06 made to match r²SCAN on HfCl4 gas instead; O 1s at 539.9 eV in H2O gas (as given by Ozaki et al., 2016). ", "known_errors": "Our lab check was on OH, water and small molecules on oxides, half of them on TiO₂. r²SCAN missed 14 measured shifts between two lines of one element in one sample by 0.30 eV on average, or 11% of their mean size (HSE06 by 0.31 eV and PBEsol by 0.29 eV), and by 1.1 at most, and had the right sign in 14 of the 14 of 0.2 eV or more. It missed 4 distances between lines of unlike elements by 0.34 eV on average, or 0.16% (HSE06 by 0.26 eV and PBEsol by 0.53 eV), and by 0.5 at most. That met our own marks. It had no case like this one, with such a species on this sort of substrate, so these values' errors may be larger. A transition metal's own line in a compound is less sure: r²SCAN missed 6 measured shifts of Ti, Cr, Fe and Co between gases by 0.45 eV on average, or 18% (HSE06 by 0.30 eV). The scale of Hf is set in a metallic crystal, and carries over to other materials less well. On such scales r²SCAN's binding energies of gases were off from measurements by -0.1 to +0.1 eV for Sn, -1.2 to -0.3 eV for Ti, -1.1 to -0.3 eV for Cr, +0.3 to +0.4 eV for Fe and +0.2 to +0.9 eV for Co (at most 0.3%), and no other element was tested. A distance between such a line and another element's has that error too, and shifts between like compounds should be surer. On the molecules by which we chose the PAW files, r²SCAN's shifts differed on average from those of all-electron PySCF, whose whole core relaxes, by 0.18 eV for Si (7%; 6 molecules; 0.11 eV in the final-state part alone), 0.04 eV for N (1%; 8 molecules; 0.02 eV in the final-state part alone), 0.05 eV for C (1%; 10 molecules; 0.03 eV in the final-state part alone), 0.04 eV for Hf (2%; 3 molecules; 0.25 eV in the final-state part alone) and 0.03 eV for O (2%; 8 molecules; 0.05 eV in the final-state part alone). In tests on a few insulators and semiconductors, a line moved by 0.03 eV on average and 0.16 at most with the holes twice as far apart, at the same coverage (21 holes, in PBEsol); by 0.03 eV on average and 0.10 at most with a thicker slab (9 holes, in PBEsol); by 0.01 eV on average and 0.08 at most with a finer k-mesh (15 holes, in PBEsol); by 0.03 eV on average and 0.13 at most with a cutoff of 600 eV and exact projectors (9 holes, in r²SCAN). Between our thin slabs of one compound, the distance of the substrate's own lines from each other varies by up to about 0.4 eV (0.7 in SrTiO₃). No shift of a surface species from a free molecule was checked against measurements, and such a one also has the error of the face's vacuum level. The lines are for this coverage, and include the field of the species in the other cells. In three PBEsol tests outside metals, a quarter of the coverage moved a line by 0.14 to 0.37 eV, or 14 to 27% of the species' change to the vacuum level. A line also depends on its structure: bonds 0.02 Å shorter moved one molecule's Hf 4f by 0.22 eV.", "substrate": {"about": "Its own lines are of a hole on one atom near the clean slab's middle, which is only 5 Å under its outermost atoms, moved by their initial-state shifts to the mean of that element's atoms there.", "binding_energy_eV": {"Hf 4f7/2": {"r²SCAN": 21.33, "HSE06": 21.31, "PBEsol": 20.97}, "O 1s": {"r²SCAN": 535.2, "HSE06": 535.2, "PBEsol": 535.35}}, "standard_deviation_of_those_atoms'_levels_in_r²SCAN_eV": {"Hf": 0.05, "O": 0.21}, "electronic_permittivity_in_the_slab's_middle_in_r²SCAN": 4.5, "change_of_the_vacuum_level_from_the_clean_face's_in_r²SCAN_eV": -0.66}, "lines": [{"line": "Si 2p3/2", "atom": "Si1", "which_is": "Si in SiH(NMe2)3, bonded to H and 3 N", "atoms_like_it_with_itself": 1, "bond_lengths_ang": {"H": [1.49], "N": [1.71, 1.73, 1.82]}, "height_over_the_clean_face's_outermost_heavy_atom_ang": 2.1, "binding_energy_eV": {"r²SCAN": 106.53, "HSE06": 106.6, "PBEsol": 106.42}, "shifts": [{"from": "free SiH(NMe2)3's Si bonded to H and 3 N", "eV": {"r²SCAN": 0.37, "HSE06": 0.39, "PBEsol": 0.34}, "initial-state_part_in_r²SCAN_eV": 1.36, "final-state_part_in_r²SCAN_eV": -0.99}], "in_r²SCAN": {"bader_charge_without_and_with_the_hole_e": [2.96, 2.7], "species'_gain_of_bader_electrons_with_the_hole": 0.12, "correction_for_the_hole's_images_already_included_eV": 2.89}}, {"line": "N 1s", "atom": "N2", "which_is": "N in SiH(NMe2)3, bonded to 2 C and Si, and to Hf of the surface", "atoms_like_it_with_itself": 1, "bond_lengths_ang": {"C": [1.49, 1.49], "Si": [1.82], "surface Hf": [2.53]}, "height_over_the_clean_face's_outermost_heavy_atom_ang": 1.0, "binding_energy_eV": {"r²SCAN": 404.08, "HSE06": 404.17, "PBEsol": 404.17}, "shifts": [{"from": "free SiH(NMe2)3's N bonded to 2 C and Si", "eV": {"r²SCAN": 0.32, "HSE06": 0.37, "PBEsol": 0.25}, "initial-state_part_in_r²SCAN_eV": 1.71, "final-state_part_in_r²SCAN_eV": -1.39}], "in_r²SCAN": {"bader_charge_without_and_with_the_hole_e": [-1.46, -1.3], "species'_gain_of_bader_electrons_with_the_hole": 0.15, "correction_for_the_hole's_images_already_included_eV": 2.77}}, {"line": "C 1s", "atom": "C3", "which_is": "C in SiH(NMe2)3, bonded to 3 H and N", "atoms_like_it_with_itself": 6, "bond_lengths_ang": {"H": [1.09, 1.09, 1.1], "N": [1.49]}, "height_over_the_clean_face's_outermost_heavy_atom_ang": 1.4, "binding_energy_eV": {"r²SCAN": 290.49, "HSE06": 290.54, "PBEsol": 290.42}, "shifts": [{"from": "free SiH(NMe2)3's C bonded to 3 H and N", "eV": {"r²SCAN": -0.64, "HSE06": -0.6, "PBEsol": -0.69}, "initial-state_part_in_r²SCAN_eV": 0.66, "final-state_part_in_r²SCAN_eV": -1.3}], "in_r²SCAN": {"bader_charge_without_and_with_the_hole_e": [0.27, -0.82], "species'_gain_of_bader_electrons_with_the_hole": 0.12, "range_of_the_like_atoms'_initial-state_shifts_from_this_one_eV": [-0.1, 0.24], "correction_for_the_hole's_images_already_included_eV": 2.77}}, {"line": "N 1s", "atom": "N4", "which_is": "N in SiH(NMe2)3, bonded to 2 C and Si", "atoms_like_it_with_itself": 2, "bond_lengths_ang": {"C": [1.45, 1.46], "Si": [1.71]}, "height_over_the_clean_face's_outermost_heavy_atom_ang": 2.5, "binding_energy_eV": {"r²SCAN": 403.81, "HSE06": 403.85, "PBEsol": 403.92}, "shifts": [{"from": "free SiH(NMe2)3's N bonded to 2 C and Si", "eV": {"r²SCAN": 0.07, "HSE06": 0.06, "PBEsol": 0.01}, "initial-state_part_in_r²SCAN_eV": 1.01, "final-state_part_in_r²SCAN_eV": -0.94}], "in_r²SCAN": {"bader_charge_without_and_with_the_hole_e": [-1.57, -1.34], "species'_gain_of_bader_electrons_with_the_hole": 0.1, "range_of_the_like_atoms'_initial-state_shifts_from_this_one_eV": [0.0, 0.16], "correction_for_the_hole's_images_already_included_eV": 2.94}}, {"line": "Hf 4f7/2", "atom": "Hf5", "which_is": "surface Hf bonded to 6 O, and to N of the species", "atoms_like_it_with_itself": 1, "bond_lengths_ang": {"O": [2.07, 2.09, 2.15, 2.15, 2.17, 2.22], "species N": [2.53]}, "height_over_the_clean_face's_outermost_heavy_atom_ang": -1.5, "binding_energy_eV": {"r²SCAN": 21.52, "HSE06": 21.53, "PBEsol": 21.14}, "shifts": [{"from": "the substrate's own line", "eV": {"r²SCAN": 0.19, "HSE06": 0.22, "PBEsol": 0.17}, "initial-state_part_in_r²SCAN_eV": 0.17, "final-state_part_in_r²SCAN_eV": 0.02}], "in_r²SCAN": {"bader_charge_without_and_with_the_hole_e": [2.66, 2.78], "correction_for_the_hole's_images_already_included_eV": 2.46}}], "agreement_of_the_functionals": {"shifts_whose_sign_they_agree_on": 4, "shifts_whose_sign_they_disagree_on": 0, "other_shifts_within_0.1_eV_of_zero_in_one_or_more": 1, "their_mean_span": "0.07 eV, or 23% of the shifts' mean size"}, "clean_face's_top_atoms'_binding_energies_in_r²SCAN_eV": ["Hf bonded to 7 O, 1.9 Å deep: 21.28", "Hf bonded to 7 O, 2.2 Å deep: 21.59", "Hf bonded to 6 O, 1.9 Å deep: 21.52"], "structure": {"about": "In Å, with z along the outward normal. The atoms with lines are numbered, and the rest of the species and the slab's nearest atoms follow.", "cell_ang": [[11.87, 0.0, 0.0], [-4.945, 11.033, 0.0], [0.0, 0.0, 25.0]], "atoms": ["Si1 0.00 0.00 0.00", "N2 -0.53 1.28 -1.18", "C3 0.16 2.53 -0.74", "N4 1.67 -0.08 0.32", "Hf5 -0.10 1.05 -3.66", "H -0.60 0.53 1.25", "C 2.26 0.90 1.23", "C 2.70 -0.93 -0.25", "H 2.90 0.40 1.96", "H 1.49 1.45 1.77", "H 2.88 1.63 0.69", "H 2.29 -1.65 -0.95", "H 3.21 -1.48 0.55", "H 3.45 -0.34 -0.79", "C -1.98 1.50 -0.91", "H 0.03 2.69 0.34", "H -0.30 3.38 -1.24", "H 1.22 2.50 -0.98", "H -2.32 2.38 -1.46", "H -2.16 1.68 0.15", "H -2.57 0.64 -1.22", "C -1.72 -2.00 0.68", "N -0.80 -1.49 -0.34", "C -0.13 -2.59 -1.01", "H -2.27 -1.18 1.14", "H -1.20 -2.56 1.47", "H -2.45 -2.67 0.21", "H -0.87 -3.27 -1.45", "H 0.55 -2.21 -1.79", "H 0.48 -3.20 -0.34", "H -2.47 -1.30 -1.68", "O 1.19 2.64 -4.01", "O 0.92 0.13 -5.25", "O 3.03 2.54 -2.11", "O -1.00 -0.89 -3.51", "O 1.68 0.23 -2.77", "O -1.86 1.09 -4.92", "O -3.31 -1.22 -2.17", "O -1.17 2.97 -3.36", "H 2.21 0.95 -2.35", "O 1.44 -2.35 -3.90", "O -1.82 -4.48 -3.31", "Hf -0.58 -2.91 -4.06", "O -3.98 3.96 -2.77", "H 3.90 2.49 -1.70", "O 4.47 -0.78 -3.30", "H -3.47 4.72 -2.39", "O -2.70 6.31 -2.13", "Hf -2.95 2.92 -4.39", "Hf 0.09 4.47 -4.08", "H -4.12 -2.66 -2.40", "Hf -3.07 -0.53 -4.08", "O -4.16 1.32 -3.85", "H -1.88 6.25 -1.64"]}, "run_times": ["the ground state of a slab in VASP, in PBEsol and then r²SCAN and then HSE06, with its answer to a field (155 atoms): 3,521 s on 16 vCPUs (Intel Xeon).", "a core hole of a slab in VASP, in PBEsol and then r²SCAN and then HSE06, 5 runs (155 atoms): 2,213 to 3,408 s each on 16 vCPUs (AMD EPYC, Intel Xeon)."]}